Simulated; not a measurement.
{"formula": "TaW", "space_group": "Pm-3m", "property": "dilute substitutional solute", "of": {"solute": "P"}, "method": {"name": "r²SCAN supercell, relaxed in a fixed cell and corrected for its strain", "program": "dft", "known_error": "In pure non-magnetic metals, plain r²SCAN missed 22 measured heats of solution by 0.13 eV on average and up to 0.5, 32 changes of volume by 0.6 Å³ and up to 3.8, with transition metals' the worst, and 18 bindings with a vacancy by 0.07 eV and up to 0.2, and all three heats at saturation were 0.3 to 0.7 eV too high; no compound was checked."}, "notes": ["One atom of P took the place of one of W or Ta in a supercell of 54 atoms that repeats every 9.7 Å, and the atoms were relaxed in the fixed cell. Each of two unlike sites was calculated.", "The values leave out spin–orbit coupling."], "structure": {"cell": {"a": 3.227}, "sites": [["Ta", "1a", 0, 0, 0], ["W", "1b", 0.5, 0.5, 0.5]], "relaxed_in": "r²SCAN", "starting_structure": "a calculated one from the Open Quantum Materials Database"}, "values": {"replaces": "W", "heat_of_solution_from_its_element_eV": -0.52, "chemical_potential_of_the_replaced_atom_for_that_heat_from_its_element_eV": -0.18, "heat_of_solution_at_saturation_eV": 2.07, "change_of_volume_Å3_per_solute_atom": -2.5, "strongest_binding_with_a_neighbouring_vacancy_that_is_not_rare_at_that_chemical_potential_eV": 0.42, "that_vacancy_is_of": "W"}, "ground_state": {"method": "r²SCAN", "program": "dft", "energy_above_hull_meV_per_atom": 9, "magnetic_order": "none"}, "notes_on_the_results": {"notes": ["Its heat of solution on W is −0.52 eV, counted from black P (space group Cmce; measured enthalpies usually start from red P or else from white P, which lies higher), so dissolving it gives off heat. That is for the growth of the host that favours the solute most, with a chemical potential, counted from the element at 0 K, of −0.18 eV for W, in equilibrium with solid Ta₂W from Alexandria and solid Ta₄W₅ (structure by analogy). The heat would be 1.06 eV on Ta, in the growth that favours each. At saturation the heat on W is 2.07 eV, with chemical potentials, counted from the elements at 0 K, of −2.59 eV for P and −0.18 eV for W, in equilibrium with solid Ta₂W from Alexandria, solid Ta₄W₅ (structure by analogy) and solid Ta₃P from the Materials Project. That heat depends on how stable solid Ta₂W and solid Ta₄W₅ really are, for which only a predicted structure was used. The higher the heat at saturation, the less dissolves.", "With the P on W, relaxing moves the nearest atoms: 8 Ta by 0.01 Å inwards; 6 W by 0.01 Å inwards. The P stays on the site, and as nearest neighbours has 8 Ta at 2.79 Å and 6 W at 3.22 Å. By the cell's stress and the host's bulk modulus, each atom of P would shrink the crystal by 2.5 Å³, or 15% of a mean atom's volume. This state has no moments, and no run started with one on the solute.", "On Ta the P would change the volume by −4.5 Å³, and has 8 W at 2.76 Å and 6 Ta at 3.22 Å.", "Its binding energy with a vacancy of W at 3.23 Å is 0.42 eV, so they attract. There the P, which is on W, moves 0.02 Å away from the empty site. With other neighbours it is 0.67 eV for Ta at 2.79 Å. Each is counted from the solute and the vacancy in cells of their own, with every cell corrected for its strain. A lone vacancy takes 3.03 eV on W and 5.02 eV on Ta, in the growth for which the heat of solution is given. A kind that takes over 0.3 eV more than the cheapest is rare, and its binding doesn't count.", "No site between the atoms was calculated. Each cell was relaxed again after the P, or a lone vacancy's neighbour, had been pushed 0.3 Å off its place, so that no symmetry could hold it. That gained no more than 0.02 eV. A lower form may still have been missed. Zero-point motion and the entropy of vibrations are left out.", "The remaining notes are on the crystal's structure and ground state.", "The crystal lies 9 meV per atom above another structure of this formula, one from OQMD in space group Imma."]}, "run_times": {"this_property": ["Choice of a supercell: 4 s on 16 vCPUs (AMD EPYC).", "r²SCAN single point, 3 runs (2 atoms, 6,912 k-points): 8 to 10 s each on 4 vCPUs (Intel Xeon), summing to 28 s.", "r²SCAN single point, 12 runs: from 21 s (54 atoms, 256 k-points) to 2.9 min (53 atoms, 256 k-points) on 16 vCPUs, summing to 17 min.", "r²SCAN relaxation in a fixed cell, 18 runs (3×3×3 k-mesh): from 10 s (53 atoms, 5 steps) to 3.1 min (53 atoms, 7 steps) on 16 vCPUs, summing to 23 min.", "Together these used 10 vCPU-hours.", "Its runs, timed or not, include those on the perfect crystal, but not any shared ones behind its elements' energies and its competing phases."]}}